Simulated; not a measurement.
{"material": "amorphous Sr₀.₉Hf₀.₁O₁.₁ on Si", "family": "amorphous insulators on silicon, germanium and other cubic channels", "design": {"channel": "Si", "host": "Sr", "guest": "Hf", "share": 0.1, "nitrogen": 0}, "what": "one periodic stack of amorphous Sr₀.₉Hf₀.₁O₁.₁ and Si(001), with two interfaces", "formula": "Hf5Sr47O73Si88", "method": "A stack is periodic, with two abrupt interfaces on Si(001), and has no native oxide, interlayer, hydrogen or fixed charge. The insulator has just enough extra anions to take the electrons of the faces' cut bonds. The insulator was melted and quenched between the faces by the learned potential PET-MAD, with every mass set to 25 u, under restraints that keep the channel whole, its back bonds free of anions, the anions apart and the film unpolarised. Then r²SCAN relaxed it for up to about eight steps at one k-point, with the channel's inner planes held, and lined up the two sides by the potentials at their atoms. The insulator's edges are medians over 6 cells of the glass alone, which PET-MAD quenched and r²SCAN relaxed. They are from PBE0 with 1/ε∞ of exact exchange, in one snapshot of PET-MAD's zero-point and 300 K vibrations. The channel's edges are HSE06's at r²SCAN's lattice, with the valence edge raised as spin–orbit coupling raises r²SCAN's. The code is our DFT code, but for the channel's lattice and spin–orbit shift and the glass's ε∞, which are VASP's.", "check_against_measurements": {"summary": "This method failed its check, against internal photoemission from one group on 12 channels and photoemission from seven groups on silicon. Between channels, a change in the insulator's conduction edge over the channel's valence edge was 0.68 eV off (root mean square), where 0.5 was allowed and predicting no change gives 0.70. A change of insulator was 0.69 eV off for electrons, against 0.64, and 0.87 for holes, against 0.92. Without silica, both were about twice as far off as predicting no change. Against internal photoemission, the conduction edges of insulators other than silica lay 0.5 eV too low on silicon, on average, and 0.5 eV too high on germanium. Barriers for holes were 0.7 eV too high on average, and Al₂O₃'s and HfO₂'s on silicon 0.9 to 2.3 eV too high. Nine of the alloy channels weren't compared, SiGe among them. The channel's gap, which the barrier for electrons subtracts, is unchecked, as are the density, the permittivity and the bonds.", "properties": {}}, "caveats": ["The potential feels no long-range field, and it sets where the ions near the interface end up, and so the interface's dipole. Melting eight pairs again in r²SCAN moved their mean barriers by up to 0.7 eV, and the standard errors leave that out.", "A stack has a gap if r²SCAN gives it over 0.3 eV at its one k-point. The others are averaged in, and the mean is unsound if they are the majority.", "By our own rule, a cell is partly crystallised if its cations' strongest Bragg peak is over half a perfect crystal's. Glassy ones have 0.15 to 0.4 of it, and some lie between.", "The hybrid's gaps of these glasses can miss those of real films by about 2 eV either way. Silica's is 9.9 eV against a measured 8.9 (Afanas'ev and Stesmans, 2000)."], "this_stack": {"electron_barrier_ev": 0.212, "hole_barrier_ev": 3.019, "r2scan_gap_at_one_k_point_ev": 0.575}, "mean_of_all_stacks": {"electron_barrier_ev": 0.832, "hole_barrier_ev": 2.399, "percent_with_a_gap": 80.0}, "partly_crystallised": false, "strongest_bragg_peak_of_the_cations": 0.296, "mean_atom_of_the_channel_faces": {"bonds_to_insulator_anions": 2.125, "bonds_to_insulator_cations": 0.0, "bonds_along_the_face": 0.0, "share_with_under_four_bonds": 0.0}, "largest_force_left_ev_angstrom": 0.327, "quench_ps": 13.8, "structure_from_learned_potential": {"lattice_angstrom": [[10.88, 0.0, 0.0], [0.0, 10.88, 0.0], [0.0, 0.0, 35.27]], "sites_fractional": [["Si", 0.0121, 0.0138, 0.3815], ["Si", 0.219, 0.2291, 0.384], ["Si", 0.9758, 0.4936, 0.3869], ["Si", 0.2626, 0.8013, 0.4095], ["Si", 0.4801, 0.9899, 0.387], ["Si", 0.7661, 0.2807, 0.388], ["Si", 0.5123, 0.5208, 0.3817], ["Si", 0.7222, 0.7274, 0.3894], ["Si", 0.1206, 0.383, 0.3481], ["Si", 0.372, 0.1283, 0.3478], ["Si", 0.132, 0.8613, 0.3518], ["Si", 0.3635, 0.6356, 0.3492], ["Si", 0.627, 0.3791, 0.3463], ["Si", 0.8677, 0.1301, 0.3474], ["Si", 0.6226, 0.8758, 0.3494], ["Si", 0.8673, 0.6298, 0.3483], ["Si", 0.9986, 0.2525, 0.3088], ["Si", 0.2484, 0.9948, 0.3101], ["Si", 0.0011, 0.7497, 0.3104], ["Si", 0.2526, 0.5032, 0.3093], ["Si", 0.5002, 0.2507, 0.3091], ["Si", 0.7471, 0.9994, 0.3094], ["Si", 0.496, 0.7487, 0.3096], ["Si", 0.7516, 0.5018, 0.3078], ["Si", 0.125, 0.125, 0.2699], ["Si", 0.375, 0.375, 0.2699], ["Si", 0.125, 0.625, 0.2699], ["Si", 0.375, 0.875, 0.2699], ["Si", 0.625, 0.125, 0.2699], ["Si", 0.875, 0.375, 0.2699], ["Si", 0.625, 0.625, 0.2699], ["Si", 0.875, 0.875, 0.2699], ["Si", 0.0, 0.0, 0.2313], ["Si", 0.25, 0.25, 0.2313], ["Si", 0.0, 0.5, 0.2313], ["Si", 0.25, 0.75, 0.2313], ["Si", 0.5, 0.0, 0.2313], ["Si", 0.75, 0.25, 0.2313], ["Si", 0.5, 0.5, 0.2313], ["Si", 0.75, 0.75, 0.2313], ["Si", 0.125, 0.375, 0.1928], ["Si", 0.375, 0.125, 0.1928], ["Si", 0.125, 0.875, 0.1928], ["Si", 0.375, 0.625, 0.1928], ["Si", 0.625, 0.375, 0.1928], ["Si", 0.875, 0.125, 0.1928], ["Si", 0.625, 0.875, 0.1928], ["Si", 0.875, 0.625, 0.1928], ["Si", 0.0, 0.25, 0.1542], ["Si", 0.25, 0.0, 0.1542], ["Si", 0.0, 0.75, 0.1542], ["Si", 0.25, 0.5, 0.1542], ["Si", 0.5, 0.25, 0.1542], ["Si", 0.75, 0.0, 0.1542], ["Si", 0.5, 0.75, 0.1542], ["Si", 0.75, 0.5, 0.1542], ["Si", 0.125, 0.125, 0.1157], ["Si", 0.375, 0.375, 0.1157], ["Si", 0.125, 0.625, 0.1157], ["Si", 0.375, 0.875, 0.1157], ["Si", 0.625, 0.125, 0.1157], ["Si", 0.875, 0.375, 0.1157], ["Si", 0.625, 0.625, 0.1157], ["Si", 0.875, 0.875, 0.1157], ["Si", 0.0019, 0.9959, 0.0775], ["Si", 0.2452, 0.2547, 0.0774], ["Si", 0.9957, 0.5051, 0.0759], ["Si", 0.2509, 0.7502, 0.0758], ["Si", 0.4985, 0.0023, 0.0757], ["Si", 0.7461, 0.2544, 0.0754], ["Si", 0.5055, 0.4966, 0.0767], ["Si", 0.7497, 0.7494, 0.0761], ["Si", 0.1184, 0.3767, 0.0373], ["Si", 0.369, 0.1312, 0.0387], ["Si", 0.123, 0.8719, 0.0362], ["Si", 0.383, 0.6228, 0.039], ["Si", 0.6261, 0.3803, 0.0327], ["Si", 0.8727, 0.1205, 0.0407], ["Si", 0.6229, 0.876, 0.0365], ["Si", 0.8624, 0.6178, 0.0365], ["Si", 0.0085, 0.224, 0.0012], ["Si", 0.2249, 0.0268, 0.0], ["Si", 0.9693, 0.7639, 0.9991], ["Si", 0.2668, 0.4876, 0.0019], ["Si", 0.4672, 0.2724, 0.9972], ["Si", 0.7747, 0.9815, 0.9995], ["Si", 0.5209, 0.725, 0.9973], ["Si", 0.698, 0.5126, 0.9792], ["O", 0.6595, 0.9506, 0.8283], ["O", 0.8747, 0.3836, 0.3991], ["O", 0.3735, 0.2182, 0.7155], ["O", 0.8262, 0.0498, 0.6743], ["O", 0.3141, 0.112, 0.5033], ["Sr", 0.9448, 0.1633, 0.5534], ["O", 0.9626, 0.4482, 0.7037], ["O", 0.7762, 0.1797, 0.8821], ["O", 0.1533, 0.0054, 0.6675], ["Sr", 0.6509, 0.6779, 0.5573], ["Sr", 0.313, 0.7385, 0.752], ["Sr", 0.3133, 0.064, 0.5713], ["O", 0.8016, 0.77, 0.7326], ["O", 0.5696, 0.9073, 0.6503], ["Sr", 0.9565, 0.0556, 0.9083], ["O", 0.1215, 0.1812, 0.8906], ["Sr", 0.6643, 0.9342, 0.7187], ["Hf", 0.4811, 0.3724, 0.7059], ["Sr", 0.7311, 0.258, 0.9464], ["Sr", 0.813, 0.8521, 0.6298], ["O", 0.035, 0.0721, 0.7627], ["Sr", 0.1288, 0.3611, 0.9303], ["O", 0.5067, 0.2086, 0.9577], ["O", 0.2706, 0.7639, 0.6673], ["O", 0.6095, 0.2804, 0.6765], ["O", 0.2743, 0.1801, 0.81], ["O", 0.6957, 0.1128, 0.756], ["Sr", 0.8576, 0.1058, 0.8025], ["O", 0.8315, 0.5044, 0.957], ["Sr", 0.3888, 0.9107, 0.4782], ["O", 0.8587, 0.7786, 0.5622], ["O", 0.4887, 0.5315, 0.5917], ["O", 0.1899, 0.8868, 0.4409], ["O", 0.9907, 0.9602, 0.6017], ["O", 0.4227, 0.6495, 0.8053], ["Sr", 0.5198, 0.603, 0.4708], ["O", 0.4613, 0.4495, 0.419], ["Sr", 0.4738, 0.6685, 0.6523], ["O", 0.2547, 0.2663, 0.4273], ["O", 0.4708, 0.7556, 0.5196], ["Sr", 0.4835, 0.1289, 0.7751], ["O", 0.5246, 0.0394, 0.429], ["Sr", 0.46, 0.2491, 0.4506], ["O", 0.6123, 0.4507, 0.9466], ["Sr", 0.0936, 0.3208, 0.8396], ["Sr", 0.642, 0.1214, 0.6299], ["Sr", 0.3732, 0.0047, 0.6862], ["O", 0.6887, 0.5053, 0.5113], ["Sr", 0.9927, 0.8935, 0.7264], ["O", 0.1137, 0.1231, 0.392], ["O", 0.011, 0.7215, 0.9553], ["Sr", 0.7947, 0.2454, 0.7174], ["Sr", 0.4791, 0.8063, 0.8541], ["O", 0.3856, 0.8809, 0.3988], ["O", 0.7291, 0.0385, 0.9596], ["O", 0.1776, 0.4526, 0.7891], ["Sr", 0.534, 0.3763, 0.5446], ["Sr", 0.3139, 0.3653, 0.6173], ["O", 0.464, 0.219, 0.5906], ["O", 0.2274, 0.5502, 0.9619], ["O", 0.5993, 0.538, 0.6927], ["O", 0.6482, 0.6523, 0.9859], ["Sr", 0.9965, 0.7748, 0.4581], ["O", 0.0157, 0.5068, 0.8859], ["O", 0.3025, 0.408, 0.8786], ["Sr", 0.1403, 0.5582, 0.6703], ["Sr", 0.9555, 0.5692, 0.5779], ["Sr", 0.388, 0.411, 0.8128], ["Hf", 0.1389, 0.854, 0.6382], ["Sr", 0.5045, 0.9859, 0.9567], ["O", 0.1527, 0.2104, 0.5835], ["O", 0.4385, 0.9169, 0.7426], ["O", 0.9076, 0.3238, 0.8008], ["O", 0.3741, 0.4359, 0.499], ["O", 0.0189, 0.5493, 0.428], ["O", 0.9941, 0.9713, 0.511], ["Sr", 0.1442, 0.9728, 0.8166], ["Sr", 0.4208, 0.5156, 0.9249], ["O", 0.7188, 0.2393, 0.4301], ["O", 0.3475, 0.4695, 0.6779], ["O", 0.1201, 0.1291, 0.988], ["O", 0.4957, 0.0116, 0.8903], ["O", 0.7725, 0.614, 0.6185], ["Sr", 0.8507, 0.4062, 0.4709], ["Sr", 0.9955, 0.145, 0.6415], ["O", 0.1595, 0.5268, 0.6011], ["O", 0.0782, 0.701, 0.5251], ["O", 0.5468, 0.2271, 0.838], ["O", 0.7735, 0.7806, 0.4292], ["Sr", 0.6125, 0.6098, 0.7627], ["O", 0.3155, 0.6932, 0.4373], ["Sr", 0.746, 0.0086, 0.4342], ["O", 0.0065, 0.284, 0.4991], ["Sr", 0.8263, 0.7884, 0.8279], ["O", 0.3617, 0.3777, 0.9842], ["O", 0.9553, 0.958, 0.847], ["O", 0.9562, 0.9792, 0.4229], ["Hf", 0.02, 0.8551, 0.5523], ["O", 0.0022, 0.7512, 0.6582], ["O", 0.282, 0.9787, 0.9608], ["Sr", 0.2903, 0.6562, 0.5555], ["Sr", 0.2333, 0.773, 0.9421], ["Sr", 0.1908, 0.6306, 0.8375], ["O", 0.7996, 0.6894, 0.8876], ["Sr", 0.3376, 0.1782, 0.8799], ["Sr", 0.1727, 0.2439, 0.7518], ["Sr", 0.114, 0.0942, 0.4641], ["O", 0.949, 0.2602, 0.9609], ["O", 0.8811, 0.8815, 0.9876], ["O", 0.8104, 0.2532, 0.6008], ["Hf", 0.63, 0.0889, 0.8623], ["Sr", 0.9691, 0.5194, 0.77], ["Sr", 0.8197, 0.6099, 0.6868], ["Sr", 0.2419, 0.4897, 0.4387], ["Hf", 0.9139, 0.6102, 0.9192], ["O", 0.4549, 0.7543, 0.9568], ["Sr", 0.6725, 0.4232, 0.6271], ["Sr", 0.7526, 0.4008, 0.8392], ["O", 0.5264, 0.3967, 0.7592], ["Sr", 0.207, 0.3133, 0.5251], ["O", 0.199, 0.8495, 0.5827], ["O", 0.7761, 0.5778, 0.8026], ["O", 0.2808, 0.7755, 0.8771], ["O", 0.6155, 0.6219, 0.4004], ["O", 0.1179, 0.7705, 0.78]]}, "structure_after_r2scan": {"lattice_angstrom": [[10.88, 0.0, 0.0], [0.0, 10.88, 0.0], [0.0, 0.0, 35.27]], "sites_fractional": [["Si", 0.0142, 0.0226, 0.3829], ["Si", 0.2221, 0.2339, 0.3838], ["Si", 0.977, 0.4904, 0.386], ["Si", 0.2554, 0.8321, 0.4086], ["Si", 0.4818, 0.979, 0.3867], ["Si", 0.7662, 0.2796, 0.3871], ["Si", 0.5152, 0.5242, 0.3812], ["Si", 0.7293, 0.7263, 0.3882], ["Si", 0.1253, 0.3855, 0.347], ["Si", 0.3723, 0.1235, 0.3488], ["Si", 0.1324, 0.8735, 0.3525], ["Si", 0.362, 0.6352, 0.3492], ["Si", 0.6261, 0.3788, 0.3467], ["Si", 0.8672, 0.13, 0.3471], ["Si", 0.6256, 0.8735, 0.3481], ["Si", 0.8707, 0.6277, 0.3475], ["Si", 0.0, 0.2533, 0.3089], ["Si", 0.249, 0.9969, 0.3095], ["Si", 0.0045, 0.7518, 0.3108], ["Si", 0.2564, 0.5042, 0.3083], ["Si", 0.4999, 0.2488, 0.3095], ["Si", 0.7479, 0.9995, 0.3088], ["Si", 0.4954, 0.7463, 0.3093], ["Si", 0.7513, 0.5009, 0.3075], ["Si", 0.125, 0.125, 0.2699], ["Si", 0.375, 0.375, 0.2699], ["Si", 0.125, 0.625, 0.2699], ["Si", 0.375, 0.875, 0.2699], ["Si", 0.625, 0.125, 0.2699], ["Si", 0.875, 0.375, 0.2699], ["Si", 0.625, 0.625, 0.2699], ["Si", 0.875, 0.875, 0.2699], ["Si", 0.0, 0.0, 0.2313], ["Si", 0.25, 0.25, 0.2313], ["Si", 0.0, 0.5, 0.2313], ["Si", 0.25, 0.75, 0.2313], ["Si", 0.5, 0.0, 0.2313], ["Si", 0.75, 0.25, 0.2313], ["Si", 0.5, 0.5, 0.2313], ["Si", 0.75, 0.75, 0.2313], ["Si", 0.125, 0.375, 0.1928], ["Si", 0.375, 0.125, 0.1928], ["Si", 0.125, 0.875, 0.1928], ["Si", 0.375, 0.625, 0.1928], ["Si", 0.625, 0.375, 0.1928], ["Si", 0.875, 0.125, 0.1928], ["Si", 0.625, 0.875, 0.1928], ["Si", 0.875, 0.625, 0.1928], ["Si", 0.0, 0.25, 0.1542], ["Si", 0.25, 0.0, 0.1542], ["Si", 0.0, 0.75, 0.1542], ["Si", 0.25, 0.5, 0.1542], ["Si", 0.5, 0.25, 0.1542], ["Si", 0.75, 0.0, 0.1542], ["Si", 0.5, 0.75, 0.1542], ["Si", 0.75, 0.5, 0.1542], ["Si", 0.125, 0.125, 0.1157], ["Si", 0.375, 0.375, 0.1157], ["Si", 0.125, 0.625, 0.1157], ["Si", 0.375, 0.875, 0.1157], ["Si", 0.625, 0.125, 0.1157], ["Si", 0.875, 0.375, 0.1157], ["Si", 0.625, 0.625, 0.1157], ["Si", 0.875, 0.875, 0.1157], ["Si", 0.003, 0.9961, 0.078], ["Si", 0.2462, 0.2539, 0.077], ["Si", 0.9955, 0.5053, 0.0756], ["Si", 0.2524, 0.7491, 0.0764], ["Si", 0.4974, 0.0029, 0.0761], ["Si", 0.7462, 0.2537, 0.0765], ["Si", 0.5073, 0.494, 0.0768], ["Si", 0.7507, 0.7479, 0.076], ["Si", 0.1192, 0.377, 0.0373], ["Si", 0.3701, 0.1301, 0.0381], ["Si", 0.1254, 0.8716, 0.0373], ["Si", 0.385, 0.6234, 0.0401], ["Si", 0.6288, 0.3752, 0.0333], ["Si", 0.8749, 0.1239, 0.0422], ["Si", 0.6223, 0.8767, 0.0377], ["Si", 0.8637, 0.6173, 0.0348], ["Si", 0.0111, 0.2236, 0.0015], ["Si", 0.2252, 0.0232, 0.0006], ["Si", 0.971, 0.7719, 0.0009], ["Si", 0.2695, 0.4895, 0.0032], ["Si", 0.4706, 0.2726, 0.9972], ["Si", 0.7732, 0.987, 0.0021], ["Si", 0.5226, 0.7259, 0.9982], ["Si", 0.7154, 0.5169, 0.9847], ["O", 0.6857, 0.9415, 0.8293], ["O", 0.8767, 0.3797, 0.3983], ["O", 0.4153, 0.2223, 0.7214], ["O", 0.8525, 0.0625, 0.6753], ["O", 0.3461, 0.1395, 0.5049], ["Sr", 0.9691, 0.1768, 0.5541], ["O", 0.998, 0.4587, 0.7025], ["O", 0.8031, 0.1693, 0.8805], ["O", 0.2026, 0.0244, 0.6604], ["Sr", 0.6736, 0.6847, 0.5567], ["Sr", 0.3534, 0.7274, 0.7569], ["Sr", 0.3334, 0.0832, 0.573], ["O", 0.8318, 0.7723, 0.7337], ["O", 0.6055, 0.9102, 0.6521], ["Sr", 0.9834, 0.0611, 0.9115], ["O", 0.141, 0.1973, 0.8942], ["Sr", 0.7034, 0.9427, 0.719], ["Hf", 0.5195, 0.3787, 0.7096], ["Sr", 0.737, 0.2629, 0.9439], ["Sr", 0.8435, 0.8566, 0.6313], ["O", 0.0798, 0.0468, 0.7655], ["Sr", 0.1192, 0.3848, 0.9295], ["O", 0.5021, 0.2145, 0.9558], ["O", 0.3032, 0.7779, 0.6664], ["O", 0.6442, 0.29, 0.6789], ["O", 0.2999, 0.1713, 0.814], ["O", 0.7283, 0.1184, 0.76], ["Sr", 0.8986, 0.085, 0.8029], ["O", 0.8406, 0.5095, 0.9559], ["Sr", 0.4014, 0.9325, 0.4795], ["O", 0.8817, 0.7898, 0.564], ["O", 0.5158, 0.5391, 0.592], ["O", 0.2189, 0.9402, 0.4392], ["O", 0.0197, 0.9655, 0.6036], ["O", 0.4662, 0.642, 0.8086], ["Sr", 0.5412, 0.6105, 0.4705], ["O", 0.4653, 0.4616, 0.4207], ["Sr", 0.505, 0.6742, 0.6529], ["O", 0.2609, 0.2738, 0.427], ["O", 0.4934, 0.7671, 0.5172], ["Sr", 0.512, 0.1146, 0.7773], ["O", 0.5278, 0.0366, 0.4278], ["Sr", 0.4733, 0.2495, 0.4446], ["O", 0.6229, 0.4495, 0.9533], ["Sr", 0.1234, 0.302, 0.8365], ["Sr", 0.6719, 0.1288, 0.632], ["Sr", 0.4105, 0.9952, 0.6862], ["O", 0.6993, 0.5098, 0.511], ["Sr", 0.0353, 0.8675, 0.7307], ["O", 0.1065, 0.1401, 0.3926], ["O", 0.0132, 0.7353, 0.9565], ["Sr", 0.8309, 0.2512, 0.7206], ["Sr", 0.5164, 0.7942, 0.8604], ["O", 0.4036, 0.8574, 0.4012], ["O", 0.7257, 0.0488, 0.9632], ["O", 0.2127, 0.4425, 0.7905], ["Sr", 0.5429, 0.3842, 0.5426], ["Sr", 0.341, 0.3804, 0.618], ["O", 0.4918, 0.2316, 0.5932], ["O", 0.2335, 0.5541, 0.9629], ["O", 0.6279, 0.5472, 0.6955], ["O", 0.6492, 0.6542, 0.9869], ["Sr", 0.0241, 0.7722, 0.4563], ["O", 0.0307, 0.5525, 0.8875], ["O", 0.3195, 0.4215, 0.8782], ["Sr", 0.1733, 0.5716, 0.6709], ["Sr", 0.9834, 0.5778, 0.5778], ["Sr", 0.4198, 0.4075, 0.8137], ["Hf", 0.1702, 0.8663, 0.6366], ["Sr", 0.5066, 0.9887, 0.9584], ["O", 0.1754, 0.2313, 0.5827], ["O", 0.4763, 0.9081, 0.7435], ["O", 0.9439, 0.3042, 0.7914], ["O", 0.3791, 0.4746, 0.5043], ["O", 0.015, 0.5441, 0.4279], ["O", 0.0257, 0.9896, 0.5148], ["Sr", 0.1859, 0.9469, 0.8224], ["Sr", 0.4369, 0.5145, 0.9297], ["O", 0.7177, 0.2381, 0.4293], ["O", 0.3819, 0.4717, 0.6806], ["O", 0.1155, 0.1207, 0.9888], ["O", 0.5197, 0.0108, 0.8918], ["O", 0.7999, 0.616, 0.619], ["Sr", 0.86, 0.4138, 0.4693], ["Sr", 0.0229, 0.1535, 0.6417], ["O", 0.1875, 0.5425, 0.6024], ["O", 0.095, 0.7093, 0.5252], ["O", 0.5713, 0.2209, 0.8385], ["O", 0.7825, 0.7775, 0.4282], ["Sr", 0.6518, 0.6252, 0.7642], ["O", 0.2432, 0.7124, 0.4358], ["Sr", 0.7504, 0.0025, 0.426], ["O", 0.0173, 0.3012, 0.5003], ["Sr", 0.8567, 0.7782, 0.8313], ["O", 0.3659, 0.3808, 0.9866], ["O", 0.9923, 0.9458, 0.8511], ["O", 0.9654, 0.9829, 0.425], ["Hf", 0.0449, 0.8643, 0.5529], ["O", 0.0359, 0.765, 0.6608], ["O", 0.2807, 0.9761, 0.9607], ["Sr", 0.3145, 0.6593, 0.551], ["Sr", 0.2362, 0.7743, 0.9381], ["Sr", 0.2164, 0.6143, 0.8426], ["O", 0.7862, 0.7106, 0.8909], ["Sr", 0.3604, 0.1866, 0.8858], ["Sr", 0.2076, 0.2265, 0.7533], ["Sr", 0.1169, 0.1144, 0.4636], ["O", 0.9537, 0.2619, 0.9609], ["O", 0.8775, 0.8858, 0.9897], ["O", 0.8348, 0.2555, 0.6026], ["Hf", 0.6543, 0.0812, 0.8626], ["Sr", 0.0118, 0.517, 0.7697], ["Sr", 0.848, 0.6111, 0.6869], ["Sr", 0.2451, 0.5009, 0.4337], ["Hf", 0.909, 0.6312, 0.9204], ["O", 0.4558, 0.7563, 0.9577], ["Sr", 0.6954, 0.4254, 0.6256], ["Sr", 0.7551, 0.3681, 0.8189], ["O", 0.58, 0.4017, 0.7628], ["Sr", 0.2239, 0.3285, 0.5223], ["O", 0.2256, 0.8574, 0.5811], ["O", 0.817, 0.5691, 0.8018], ["O", 0.2999, 0.7891, 0.8723], ["O", 0.6204, 0.6239, 0.3995], ["O", 0.1491, 0.7478, 0.7804]]}, "definitions": "The barrier for holes is the channel's valence edge less the insulator's, and that for electrons is the insulator's conduction edge less the channel's. By our own rule, the glass's valence edge passes over one filled level for every 20 anions, which in oxides usually puts it 0.2 to 0.7 eV under the highest, and with nitrogen can put it further. Its conduction edge passes over up to as many empty levels that are spread over fewer than ten atoms.", "run_times": ["r²SCAN and HSE06 on the channel's crystal in our DFT code (8 atoms): 26 s on 16 vCPUs (Intel Xeon).", "melt, quench and vibrations of the glass with PET-MAD, 6 runs (101 atoms): 1,676 to 2,300 s each on 4 vCPUs (AMD EPYC).", "r²SCAN relaxation of the glass in our DFT code, 6 runs (101 atoms): 177 to 841 s each on 16 vCPUs (AMD EPYC, Intel Xeon).", "levels of the glass in our DFT code, once with HSE06 and twice with dielectric-dependent PBE0, 6 runs (101 atoms): 343 to 784 s each on 16 vCPUs (AMD EPYC).", "melt and quench of the insulator on the channel with PET-MAD, 10 runs (213 atoms): 531 to 1,423 s each on 16 vCPUs (AMD EPYC, Intel Xeon).", "r²SCAN relaxation of the stack in our DFT code, 10 runs (213 atoms): 207 to 408 s each on 16 vCPUs (AMD EPYC, Intel Xeon)."]}